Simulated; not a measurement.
{"formula": "RbKTi4(PO4)6", "space_group": "R-3", "property": "spin–orbit splittings at the band edges", "method": {"name": "r²SCAN with spin–orbit coupling", "program": "dft", "known_error": "In our tests on 11 semiconductors with no atom heavier than tellurium, r²SCAN's split-off energies were typically 5% under the measured ones (in Carrier and Wei, arXiv:cond-mat/0403409), while its gaps are usually too narrow, and its spin splittings have had only one test against measurement (Sakano et al., arXiv:1205.3005)."}, "notes": ["The bands, and so the gap, were made self-consistent with spin–orbit coupling, with no atom moved.", "The crystal has an inversion, which with time reversal keeps every level twofold, so no band's spins are split.", "Coordinates of k are in the reciprocal axes of the conventional cell.", "The remaining notes are on the crystal's structure and ground state.", "In a wide-gap oxide of Ti, V, Nb, Ta, Mo or W, the gap in r²SCAN is typically 0 to 15% below the measured edge of absorption, by our tests."], "values": {"r²SCAN_gap_without_the_coupling_eV": 3.2, "r²SCAN_gap_with_the_coupling_eV": 3.2, "valence_top_at": "Γ", "conduction_bottom_at": "near k = (0, 0, 1)", "valence_spin_splitting_meV": 0, "valence_spin_splitting_coefficient_α_eV_Å": 0, "conduction_spin_splitting_meV": 0, "conduction_spin_splitting_coefficient_α_eV_Å": 0}, "structure": {"cell": {"a": 8.335, "c": 23.391}, "sites": [["Rb", "3a", 0, 0, 0], ["K", "3b", 0, 0, 0.5], ["Ti", "6c", 0, 0, 0.1514], ["Ti", "6c", 0, 0, 0.3511], ["P", "18f", 0.0007, 0.2816, 0.2493], ["O", "18f", 0.0062, 0.8184, 0.4025], ["O", "18f", 0.0537, 0.2103, 0.8973], ["O", "18f", 0.0738, 0.2145, 0.2002], ["O", "18f", 0.0458, 0.8384, 0.6968]], "relaxed_in": "r²SCAN", "starting_structure": "a calculated one from the Materials Project"}, "ground_state": {"method": "r²SCAN", "program": "dft", "energy_above_hull_meV_per_atom": 0, "magnetic_order": "none"}, "notes_on_the_results": {"notes": ["Without the coupling, neither edge is a threefold level that lies clear of the other bands, so no split-off energy is given."]}, "run_times": {"this_property": ["r²SCAN+SOC single point with band energies (36 atoms, 25 k-points, with a search for the band edges over many further k-points): 30 s on 16 vCPUs (Intel Xeon)."]}}